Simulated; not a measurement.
{"formula": "K2HI2O6Cl", "space_group": "Pca2_1", "property": "refractive index and optical absorption", "method": {"name": "r²SCAN by independent particles, moved to HSE06's gap, without excitons, local fields, phonons or spin–orbit coupling", "program": "dft", "known_error": "In our tests on 54 crystals with direct gaps over 1.2 eV, it missed the refractive index measured below the gap by 3% on average, while Abbe numbers were about a quarter too high, and absorption near the edge was often only half the measured."}, "notes": ["Local fields, which are strong in a molecule or a molecular ion, would lower the index most along its bonds, and can halve the birefringence. If p, d or f levels of I form a band edge, spin–orbit coupling mixes them, which can brighten a weak or forbidden transition, though not one that parity forbids, and can shrink the spread between polarisations.", "The remaining notes are on the crystal's structure and ground state.", "The gap in r²SCAN is typically 20 to 30% too narrow, by our tests."], "caution": "Some of these results are doubtful; see the notes after them.", "structure": {"cell": {"a": 15.07, "b": 6.55, "c": 8.596}, "sites": [["K", "4a", 0.0169, 0.0226, 0], ["K", "4a", 0.2331, 0.5604, 0.0103], ["H", "4a", 0.1034, 0.2858, 0.7366], ["I", "4a", 0.0359, 0.4996, 0.2647], ["I", "4a", 0.2178, 0.0622, 0.2721], ["Cl", "4a", 0.1246, 0.7783, 0.7276], ["O", "4a", 0.038, 0.2623, 0.7255], ["O", "4a", 0.0559, 0.4438, 0.0632], ["O", "4a", 0.1137, 0.1876, 0.3321], ["O", "4a", 0.1299, 0.6595, 0.3057], ["O", "4a", 0.1939, 0.0139, 0.0702], ["O", "4a", 0.2135, 0.2882, 0.7545]], "relaxed_in": "r²SCAN", "starting_structure": "a calculated one from the Materials Project"}, "values": {"refractive_index_at_long_wavelengths": 1.85, "electronic_permittivity": 3.43, "refractive_index_at_589_nm": 1.9, "refractive_index_at_589_nm_by_polarisation": {"along a": 1.99, "along b": 1.9, "along c": 1.82}, "birefringence_at_long_wavelengths": 0.141, "birefringence_at_589_nm": 0.169, "abbe_number": 22, "onset_of_direct_absorption_at_1_per_μm_eV": 4.4, "onset_above_band_gap_eV": 0.11, "onset_of_direct_absorption_at_10_per_μm_eV": 4.47, "direct_absorption_at_589_nm_per_μm": 0, "efficiency_of_an_ideal_solar_cell_0.5_μm_thick_by_direct_absorption_percent": 0.0}, "measured": ["Measured on K2H(IO3)2Cl (phase not stated): refractive index 1.67 (at 1064 nm, least principal value).", "Measured on K2H(IO3)2Cl (phase not stated): refractive index 1.82 (at 1064 nm, greatest principal value).", "Measured on K2H(IO3)2Cl (phase not stated): refractive index 1.74 (at 1064 nm, middle principal value)."], "ground_state": {"method": "r²SCAN", "program": "dft", "energy_above_hull_meV_per_atom": 0, "magnetic_order": "none"}, "notes_on_the_results": {"notes": ["Every transition is moved up by 0.75 eV, which makes the least direct gap 4.29 eV, as in HSE06. That is also its band gap.", "The transition across r²SCAN's least direct gap, at Γ, is forbidden or nearly so: its Kane energy 2|p|²/m is under 0.01 eV. The first transition at that point whose mean Kane energy is 1 eV or more lies 0.13 eV higher.", "Some polarisation reaches 1 per μm at 4.39 eV, and at 4.52 eV all of them do, a spread of 0.14 eV. By axis, it is first reached at 4.39 eV along a, 4.50 eV along b and 4.52 eV along c.", "Up to 11 eV, the mean ε₂, smoothed by 0.1 eV, has peaks of 3.1 at 5.1 eV and 3.4 at 7.1 eV.", "Spin–orbit coupling, which is left out, narrows the least direct gap by 0.07 eV, and may move the onsets by as much.", "The onsets share the error of HSE06's gap. In our tests on crystals other than halides to which it gave 4 to 6 eV, HSE06 missed 14 measured band gaps by 0.4 eV on average, nearly always too narrow, and 28 edges of absorption by as much, either way."]}, "run_times": {"this_property": ["HSE06 single point with band energies (48 atoms, 8 k-points, bands at 4 k-points): 51 s on 32 vCPUs (Intel Xeon).", "r²SCAN single point with independent-particle optics (48 atoms, 24 k-points, 12-point k-mesh for the optics, 360 bands, k·p interpolation between the k-points): 2.0 min on 16 vCPUs (Intel Xeon).", "r²SCAN single point with independent-particle optics (48 atoms, 24 k-points, 1 k-point for the optics, 91 empty bands): 66 s on 16 vCPUs (Intel Xeon).", "Together these used 77 vCPU-minutes."]}}